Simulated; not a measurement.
{"series": "The residual resistivity of TiSi2 (C54) with Rh on sites of Ti", "what_changes": "their number", "about": "These values are gathered from the members' own records, and the series may have further members that aren't given here. A pair of members is compared in the methods that have both. The methods disagree on it if two put it in opposite orders, each by more than any stated margin, and it's otherwise too close to tell if one is within that margin. Signs are counted likewise. A percentage is null where the mean size is within the margin. Agreement between methods doesn't show that they're right.", "quantities": [{"quantity": "the residual resistivity, in µΩ·cm", "methods_and_checks": ["The Kubo–Greenwood formula on plane-wave DFT in VASP, with our own extrapolation from an added scattering rate η to none, in three random supercells of about 200 sites, with their atoms at rest after relaxations by a learned potential and then PBEsol. The cells' scatter leaves a value unsure by several per cent or more, in all the methods alike, so close members' order is unsure. We didn't calculate whether a crystal would hold so much disorder. We compared about 680 of our results with about 3 defects for each 100 sites, in PBEsol, with the dilute limit by another method and program, which they needn't match exactly. In hosts with ample carriers, about 530 defects with no spin gave a median of 0.99 times that limit, with four fifths between 0.78 and 1.22 times, and all between 0.3 and 2.5. Another 70 weak scatterers, whose limit is under 5 µΩ·cm, gave 0.8 to 2.3 times, and 34 that were run with spin 0.2 to 1.9. In semimetals and other hosts with few carriers, 46 gave 0.1 to 3.3 times. That leaves out the cases that we call unresolved and ten whose guests lay in another place, and no larger amount was compared. The functionals share these errors, so their spread is no bound on them. This method narrowly passed its lab check on crystals. r²SCAN (or PBEsol, for three with moments) was off by a factor of 1.32 on average, where our limit for passing is 1.35, against the measured residual resistivities of 21 crystals with 2 to 26% of vacancies or solutes. It gave 0.6 to 1.3 times the measured value, but 3.5 times for one nitride whose perfect crystal is unstable. It put in the right order all ten pairs that differ only in amount, and whose measured values differ by over 20%. None had interstitials or exchanged atoms, and none was of NiAl, TiN, Ru, Mo, Rh or Ir."], "members": [{"member": "2.9 for each 100 of all its sites, which is 9% of its Ti sites", "r²SCAN": 114.0, "PBEsol": 115.0, "LDA": 116.0}, {"member": "11.9 for each 100 of all its sites, which is 36% of its Ti sites", "r²SCAN": 263.0, "PBEsol": 257.0, "LDA": 257.0}], "agreement": {"margin": 2.0, "all methods": {"on_each_member's_sign": {"agree": 2, "disagree": 0}, "on_each_pair's_order": {"agree": 1, "disagree": 0}}, "PBEsol against r²SCAN": {"on_each_member's_sign": {"agree": 2, "disagree": 0}, "on_each_pair's_order": {"agree": 1, "disagree": 0}, "mean_difference": -2.5, "mean_absolute_difference_as_percent_of_the_mean_size": 1.9, "mean_absolute_difference_in_changes_between_members_as_percent_of_their_mean_size": 4.7}, "LDA against r²SCAN": {"on_each_member's_sign": {"agree": 2, "disagree": 0}, "on_each_pair's_order": {"agree": 1, "disagree": 0}, "mean_difference": -2.0, "mean_absolute_difference_as_percent_of_the_mean_size": 2.1, "mean_absolute_difference_in_changes_between_members_as_percent_of_their_mean_size": 5.4}}}]}